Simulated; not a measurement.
{"formula": "CuMnSbO6", "space_group": "P4_2nm", "property": "piezoelectric response", "method": {"name": "r²SCAN+U (U = 1.7 eV on Mn), from the Berry phases and stresses of strained cells, the Born charges and the vibrations at Γ, at 0 K, with those charges from Berry phases, and with the electronic permittivity in HSE06, in its magnetic order and averaged over that order's domains", "program": "dft", "known_error": "In our tests of r²SCAN on three crystals like wurtzite, d₃₃ was 2 to 20% from the measured one, and a soft crystal's coefficients, or those whose electrons' and atoms' parts largely cancel, can be much further off; none of those tests was on a magnet."}, "notes": ["Perturbation theory here doesn't take r²SCAN with spin, so the electronic permittivity, on which k² and g rest in part, is HSE06's. In our tests HSE06's electronic permittivity was 5% below the measured one in MnO, and 7 to 25% below PBEsol+U's in four oxides.", "The coefficients are the independent ones of one structural domain, in Voigt's notation, with x along a and y in the plane of a and b. e is for a held strain, and d for a free crystal. Both change sign in the inverted crystal.", "The values leave out spin–orbit coupling.", "The remaining notes are on the crystal's structure and ground state.", "r²SCAN binds monovalent Cu in oxides too weakly against divalent Cu and the metal, by about 0.1 eV for each Cu atom in our test against measurement. So it makes Cu₂O unstable against CuO and Cu, though the real one is stable.", "r²SCAN+U can choose the wrong magnetic order, or give one to a crystal that really has none."], "caution": "Some of these results are doubtful; see the notes after them.", "values": {"largest_longitudinal_e_C_per_m2": 0.06, "largest_longitudinal_d_pC_per_N": 0.2, "largest_shear_d_pC_per_N": 0.6, "size_of_hydrostatic_d_pC_per_N": 0.0, "largest_longitudinal_g_mV_m_per_N": 1.6, "largest_thickness_coupling_k2_percent": 0.0, "largest_shear_thickness_coupling_k2_percent": 0.0, "largest_clamped_film_e31f_C_per_m2": 0.09, "largest_harvesting_figure_GPa": 0.05, "e_C_per_m2": {"e15": 0.07, "e31": 0.01, "e33": -0.02}, "d_pC_per_N": {"d15": 0.6, "d31": 0.0, "d33": -0.1}, "elastic_constants_GPa": {"C11": 270, "C12": 194, "C13": 142, "C33": 454, "C44": 123, "C66": 204}}, "structure": {"cell": {"a": 4.517, "c": 8.99}, "sites": [["Cu", "2a", 0, 0, 0], ["Mn", "2a", 0, 0, 0.3321], ["Sb", "2a", 0, 0, 0.6675], ["O", "4c", 0.1892, 0.1892, 0.1715], ["O", "4c", 0.1921, 0.1921, 0.4951], ["O", "4c", 0.2012, 0.2012, 0.8336]], "relaxed_in": "r²SCAN+U (U = 1.7 eV on Mn)", "starting_structure": "a calculated one from the Alexandria database"}, "ground_state": {"method": "r²SCAN+U", "program": "dft", "energy_above_hull_meV_per_atom": 22, "magnetic_order": "antiferromagnetic"}, "notes_on_the_results": {"notes": ["The longitudinal e is largest in size along any direction 57° from c, at +0.06 C/m². Of that, −0.03 comes from the electrons with the atoms held, and +0.09 from the atoms' shifts, to which the vibration at 530 cm⁻¹ (93% O, by kinetic energy) gives +0.26.", "A plate's most nearly longitudinal thickness vibration has a coupling k² of under 0.1%, however the plate is cut. A shear thickness vibration's k² is under 0.1% in any cut.", "In a film that its substrate holds in the plane, the transverse coefficient e₃₁,f, which is the charge on its faces for a stretch in the plane, is up to 0.09 C/m² in size, with the film's normal along (x, y, z) = (0.60, 0.60, 0.53). With that normal, e₃₁,f is −0.09 C/m² for a stretch along (x, y, z) = (−0.37, −0.37, 0.85), against −0.01 for one across that. Of the −0.09, +0.06 comes from the electrons with the atoms held, and −0.15 from the atoms' shifts, to which the vibration at 530 cm⁻¹ (93% O, by kinetic energy) gives −0.38. The harvesting figure e₃₁,f²/ε is under 0.1 GPa.", "In size, the largest longitudinal d is 0.2 pC/N, along any direction 57° from c. The largest voltage coefficient g of a plate with electrodes on its faces, which is d over the free crystal's permittivity, both along its normal, is 1.6 mV m/N, along any direction 55° from c. The largest shear coefficient of any cut is 0.6 pC/N in size, with the field along any direction normal to c, and the shear in a plane that contains the field. The hydrostatic coefficient, which is the polarisation that an equal pressure on all sides gives, is 0.0 pC/N in size. For a field along the polar axis, in whichever sense gives the larger result, the least of the three principal strain coefficients is −0.1 pC/N. That is no further from zero than its error of 0.8 pC/N, so its sign isn't settled.", "No total e here reaches 0.1 C/m², and two programs' values can differ by 0.02 C/m², so e and the figures that follow from it are rough.", "A comparison in PBEsol, with a U of 7 eV on Cu and 3.9 eV on Mn, on the crystal relaxed again, gave no result. In PBEsol+U the least direct gap is only 0.24 eV, under our limit of 0.3 eV, below which the response to a field may not be converged. That relaxation, and any run in PBEsol with phonons or Berry phases, count in this record's times, but not in its values.", "The remaining notes are on the crystal's structure and ground state.", "In its magnetic order, a distortion shifts atoms by up to 0.02 Å, which is averaged out in the structure that is given.", "The crystal has moments on Cu, which has no U, and in our tests on such compounds the gap in r²SCAN+U was typically a third of HSE06's."]}, "run_times": {"this_property": ["r²SCAN+U finite-difference Γ-point phonons with their ground state (36 atoms, 112 k-points, spin-polarised): 72 min on 16 vCPUs (Intel Xeon).", "r²SCAN+U single point with Berry-phase polarisation, 64 runs (36 atoms, spin-polarised): from 59 s (250 k-points) to 6.0 min (128 k-points) on 16 vCPUs, summing to 2.5 h.", "HSE06 single point (36 atoms, 24 k-points, spin-polarised): 2.1 min on 16 vCPUs (Intel Xeon).", "HSE06 DFPT permittivity and Born charges with their ground state (36 atoms, 24 k-points, further k-points of its own for the field's response, spin-polarised): 9.4 min on 32 vCPUs (AMD EPYC).", "PBEsol+U single point, 6 runs (36 atoms, 32 k-points, spin-polarised): 56 s to 1.8 min each on 4 vCPUs (Intel Xeon), summing to 7.5 min.", "PBEsol+U single point, 2 runs (36 atoms, spin-polarised): 42 s (120 k-points) and 76 s (128 k-points) on 16 vCPUs (Intel Xeon).", "PBEsol+U search for the lowest filling of the orbitals (36 atoms, 12 k-points, spin-polarised, light settings): 4.5 min on 4 vCPUs (Intel Xeon).", "PBEsol+U relaxation (36 atoms, 60 k-points, spin-polarised, 7 steps): 84 s on 16 vCPUs (Intel Xeon).", "PBEsol+U single point with band energies, 3 runs (36 atoms, 120 k-points, spin-polarised): from 64 s (bands at 8 k-points) to 2.0 min (bands at 114 k-points) on 16 vCPUs (Intel Xeon), summing to 4.3 min.", "Together these used 68 vCPU-hours."]}}